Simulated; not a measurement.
{"formula": "Zn2PCl", "space_group": "I-42d", "property": "relaxed structure and formation energy", "method": {"name": "r²SCAN", "program": "dft", "known_error": "On compounds other than oxides and halides in our tests, it missed measured formation enthalpies by 0.06 eV per atom and volumes by 1.6% on average. Its competing phases and elements may have used any of our builds. Put on one zero, their energies agreed within 0.13 meV per atom in nine of ten, but about one magnetic run in fifty ended in another state."}, "notes": ["A learned potential took the relaxation's first steps, and DFT finished it. No distortion of lower symmetry was looked for, except any that an order of spins or orbitals brings, so the crystal may be unstable against one.", "The hull is built from a list of measured and predicted phases of these elements, in the same method. Most of those were relaxed by a learned potential and then loosely by DFT, which in a few left the potential's cell as it was.", "The formation energy is relative to hcp Zn, black P (measured enthalpies usually start from red P or else from white P, which lies higher) and Cl₂ molecules.", "Our list of phases has no other structure of this formula, so none was compared.", "The gap in r²SCAN is typically 20 to 30% too narrow, by our tests."], "structure": {"cell": {"a": 5.531, "c": 11.446}, "sites": [["Zn", "8d", 0.1973, 0.25, 0.125], ["P", "4a", 0, 0, 0], ["Cl", "4b", 0, 0, 0.5]], "relaxed_in": "r²SCAN", "before_relaxation": {"source": "a calculated one from the Alexandria database", "space_group": "I-42d", "cell": {"a": 5.609, "c": 11.589}, "sites": [["Zn", "8d", 0.1943, 0.25, 0.125], ["P", "4a", 0, 0, 0], ["Cl", "4b", 0, 0, 0.5]]}}, "values": {"formation_energy_eV_per_atom": -0.677, "energy_above_hull_meV_per_atom": 19, "cohesive_energy_eV_per_atom": 2.58, "band_gap_eV": 2.4, "gap_is_direct": false, "least_direct_gap_eV": 2.52, "density_g_per_cm3": 3.74, "volume_Å3_per_atom": 21.88, "magnetic_order": "none", "dimensions_of_bonding": 3, "is_polar": false, "nearest_neighbours_Å": {"Zn–P": 2.27, "Zn–Cl": 2.6}, "neighbours": {"Zn": "2 P at 2.27 Å (123° apart) and 2 Cl at 2.60 Å [ZnP₂Cl₂ tetrahedron, angles 100 to 123°]", "P": "4 Zn at 2.27 Å", "Cl": "4 Zn at 2.60 Å"}, "shortest_distances_of_other_pairs_Å": {"Zn–Zn": 3.52}, "lowest_mixture_of_other_formulas": [{"formula": "Zn3PCl3", "space_group": "Pm", "share_of_atoms": 0.583, "formation_energy_eV_per_atom": -0.995, "structure_is_by_analogy": true}, {"formula": "Zn3P2", "space_group": "P4_2/nmc", "share_of_atoms": 0.417, "formation_energy_eV_per_atom": -0.277, "structure_is_from": "the Materials Project"}], "energy_above_that_mixture_meV_per_atom": 19}, "notes_on_the_results": {"notes": ["Through its 2 P and 2 Cl, Zn shares corners with 12 Zn (Zn–P/Cl–Zn 102 to 113°).", "No moments survive from a start with parallel spins.", "The band gap is indirect, from a point near k = (0.32, 0.32, 0) to Γ. The least direct gap lies at Γ. Here k is in the reciprocal axes of the conventional cell."]}, "run_times": {"relaxation_and_ground_state": ["The learned potential PET-MAD, first guess at the structure, which DFT may not use (8 atoms): 12 s on 4 vCPUs (Intel Xeon).", "r²SCAN single point, 2 runs (8 atoms): 9 s (245 k-points) and 20 s (75 k-points, spin-polarised) on 4 vCPUs (Intel Xeon).", "r²SCAN relaxation (8 atoms, 75 k-points, 5 steps): 10 s on 4 vCPUs (Intel Xeon).", "r²SCAN single point with band energies, 2 runs (8 atoms, 75 k-points): 9 s (bands at 12 k-points) and 17 s (bands at 39 k-points) on 4 vCPUs (Intel Xeon).", "Together these used 5.1 vCPU-minutes."]}}